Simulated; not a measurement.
{"formula": "Cu6Zn3As4S12", "space_group": "R3", "property": "large polarons", "method": {"name": "r²SCAN, by Fröhlich's model and Feynman's solution of it, from the band masses, the Born charges and the vibrations at Γ", "program": "dft", "known_error": "In our tests on six simple semiconductors and halides, the electrons' coupling lay within 20% of the value that follows from measurements in five (listed by Devreese, arXiv:cond-mat/0004497) and was half of it in CuCl (whose measured phonon we took from memory), and holes, edges of d or f bands and compounds of Pb, Bi or Po weren't tested."}, "notes": ["Spin–orbit coupling is left out. Where an edge is made of the levels of As, other than s levels, it can change that carrier's mass severalfold, and the other values change with the mass.", "Masses are in electron masses, at the polar phonons' energy from each band edge, and α is the Fröhlich coupling. The model leaves out short-range forces, which can trap a carrier whatever its α.", "Here k is in the reciprocal vectors of the cell that is given.", "The remaining notes are on the crystal's structure and ground state.", "r²SCAN puts Cu's and Ag's filled d levels too high, so such a compound's gap is typically 0.6 to 1.1 eV too narrow, and can close."], "caution": "Some of these results are doubtful; see the notes after them.", "structure": {"cell": {"a": 13.43, "c": 9.141}, "sites": [["Cu", "9b", 0.037, 0.592, 0], ["Cu", "9b", 0.0526, 0.1674, 0.6776], ["Zn", "9b", 0.1067, 0.3584, 0.9963], ["As", "3a", 0, 0, 0.3121], ["As", "9b", 0.1629, 0.1168, 0.9969], ["S", "9b", 0.0311, 0.5977, 0.7501], ["S", "9b", 0.0453, 0.1694, 0.4274], ["S", "9b", 0.1052, 0.3551, 0.7393], ["S", "9b", 0.1921, 0.1317, 0.7541]], "relaxed_in": "r²SCAN", "starting_structure": "a calculated one from the Materials Cloud three-dimensional crystals database, as copied in the data set Massive Atomic Diversity"}, "values": {"electron_frohlich_coupling": 0.359, "electron_polaron_binding_meV": 12, "electron_polaron_mass_m_e": 0.66, "hole_frohlich_coupling": 0.373, "hole_polaron_binding_meV": 13, "hole_polaron_mass_m_e": 0.75, "mean_longitudinal_polar_phonon_meV": 34}, "ground_state": {"method": "r²SCAN", "program": "dft", "energy_above_hull_meV_per_atom": 32, "magnetic_order": "none"}, "notes_on_the_results": {"notes": ["ε∞ is 9.63 and ε₀ is 12.2, and 1/ε∞ − 1/ε₀, as a mean over directions, is 0.0219. The longitudinal polar modes that screen most lie between 20 and 42 meV.", "Electrons, at a point near k = (0, 1, 0.17): the conductivity mass is 0.62, and α uses ⟨√m⟩² = 0.65. Summed over the polar modes, α is 0.36, and with a mean phonon of 34 meV the length √(ħ/2mω) is 13.2 Å. The polaron is bound by 12.1 meV, and its mass is 0.66. Another valley at Γ, 0.09 eV further from the gap, is left out.", "Holes, at Γ: the conductivity mass is 0.70, and α uses ⟨√m⟩² = 0.70, over 2 bands. Summed over the polar modes, α is 0.37, and with a mean phonon of 34 meV the length √(ħ/2mω) is 12.7 Å. The polaron is bound by 12.6 meV, and its mass is 0.75. By direction and band, the masses run from about 0.20 to 2.3 or more, so one mass stands for them only roughly.", "With so narrow a calculated gap, ε∞ and a light band's mass can be far off, and the polarons' values with them."]}, "run_times": {"this_property": ["r²SCAN DFPT Γ-point phonons, permittivity and Born charges with their ground state (25 atoms, 4×4×4 k-mesh, further k-points of its own for the field's response): 6.5 min on 16 vCPUs (AMD EPYC).", "r²SCAN single point with band energies, 2 runs (25 atoms, 3×3×3 k-mesh): 76 s (bands at 77 k-points) and 2.2 min (bands at 133 k-points) on 16 vCPUs.", "r²SCAN single point with band energies, 2 runs (25 atoms, 3×3×3 k-mesh, bands at 3 k-points): 21 to 22 s each on 4 vCPUs (AMD EPYC).", "Together these used 2.7 vCPU-hours."]}}